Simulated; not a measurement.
{"film": "amorphous In–Zn oxide (In:Zn = 5:1)", "defect": "two H in an oxygen vacancy", "method": "Plane-wave PAW DFT in VASP 6.6.1, with the potentials In_d, Ga_d_GW, Zn, O and H, at 450 eV, in a periodic amorphous cell of about 72 metal atoms, made self-consistent at the one k-point (¼, ¼, ¼). Each run begins with a rough one in PBEsol, which in a charged cell gives a BRMIX warning, as it starts from neutral atoms. Every run is a single point at a structure that r²SCAN relaxed in our DFT code, in a cell that a learned potential had quenched. A defect's structure is a minimum from a search about one site. It needn't be the lowest there, nor its charge the stable one. The cell has one defect for about 100 O, and a uniform background cancels any charge. Its O are matched to the perfect film's by the least movement, which also names any vacant site, and a distance from the defect is from the nearest of that site and its H. r²SCAN and LAK are meta-GGAs, and HSE06 is a screened hybrid. A quadrupole coupling, as NMR sees it, is C_Q = eQV_zz/h, where V_zz is the largest principal value in size of the electric field gradient at the nucleus, with the atoms at rest and no spin. η is that tensor's asymmetry, from 0 to 1, and near 1 the sign of C_Q means little. Q is 2.85783 for ²H, −25.58 for ¹⁷O, 772 for ¹¹⁵In, 107 for ⁷¹Ga and 122 for ⁶⁷Zn, in mb (Pyykkö, Mol. Phys. 116, 1328, 2018), the last good to 8%. The cores are frozen, so their polarisation is left out. The atoms described are any H, any hydroxyl's O, the nearest metal to any H on metal and, where electrons are trapped, the nearby metal or pair of metals whose spheres gain most s electrons in r²SCAN. Beside an H, those must also match the metals that hold the electrons in our DFT code. If that leaves no O or no metal, the most changed one is added, which is that within 4 Å whose 1s level the defect moves most, up or down. In, Ga and Zn count as bonded to O within 2.65, 2.35 and 2.5 Å, and to H within 2.45, 2.2 and 2.25, and H to O within 1.3. Sites with no such form, which can be most of them, give no value. Two sites that lead to one form count once, and a quantity is over those that have it in all its methods.", "film's_making": "The film is modelled by 7 cubic, periodic and stoichiometric cells of 174 atoms, with no surface and no hydrogen of their own. A learned potential cooled each from a melt, at 30 K/ps from 1,900 to 700 K, at no pressure. Most compositions were cooled more slowly, but those like this one then tend to crystallise. 1 more of this film's cells was dropped for beginning to crystallise. r²SCAN relaxed the cells to zero pressure, though a cube keeps a shear stress of about 1 GPa, and aged them: it put a vacancy (neutral, and +2) or a proton at each O, or a hydride beside each metal atom, relaxed, undid that and relaxed again, and kept any form that was over 0.04 eV lower with no O–O or metal–metal bond. A wider search can still find lower ones. A sputtered or ALD film isn't made so, and its structure may differ.", "known_errors": "Against PySCF's r²SCAN with all electrons in 11 small molecules, the gradients at In, Ga and Zn were on average 10 to 12% too small with the usual potentials, and 2 to 4% with semicore ones, which free the next s and p shells. With either they were about 4% too small at O, and 3% too large at H. In four cells of amorphous InGaZnO₄, semicore potentials raised In's by 10%, Ga's by 9% and Zn's by 4%. No value here is corrected for that. In five defects' cells with the usual potentials, a cutoff of 600 eV or four k-points moved an element's in r²SCAN by under 1% on average. No larger cell was tried, and no second code has repeated a film.", "lab_check": "Against seven measured couplings of Zn, Ga and O in crystalline oxides and hydroxides, r²SCAN's median miss was 20%, which misses our bar of 15%, LAK's 20% and HSE06's 18%. r²SCAN's were 20 to 26% too small at three Ga, 43% at the one Zn, and up to 17% too large at three O. With semicore potentials, which we tried afterwards, its median miss was 18%. We found none at In or H, or in a film.", "summary_of": "Quadrupole couplings", "density_g/cm³": 6.63, "cells": 7, "the size of ²H's C_Q at a hydroxyl's H at charge +2, in MHz": {"values": 7, "how_many_of_those_are_of_a_form_that": {"leaves a lasting rearrangement of the film": 1}, "mean": {"r²SCAN": 0.241, "LAK": 0.24, "HSE06": 0.243}, "standard_deviation": {"r²SCAN": 0.054, "LAK": 0.056, "HSE06": 0.055}, "least": {"r²SCAN": 0.153, "LAK": 0.149, "HSE06": 0.153}, "most": {"r²SCAN": 0.298, "LAK": 0.298, "HSE06": 0.3}}, "the size of ²H's C_Q at an H on metal at charge +2, in MHz": {"values": 7, "how_many_of_those_are_of_a_form_that": {"leaves a lasting rearrangement of the film": 1}, "mean": {"r²SCAN": 0.052, "LAK": 0.054, "HSE06": 0.054}, "standard_deviation": {"r²SCAN": 0.009, "LAK": 0.01, "HSE06": 0.009}, "least": {"r²SCAN": 0.041, "LAK": 0.042, "HSE06": 0.042}, "most": {"r²SCAN": 0.067, "LAK": 0.069, "HSE06": 0.069}, "mean_by_the_atom's_neighbours,_or_for_a_hydroxyl's_H_by_its_O's": {"In2 (3 values)": {"r²SCAN": 0.055, "LAK": 0.057, "HSE06": 0.056}, "InZn (3 values)": {"r²SCAN": 0.051, "LAK": 0.052, "HSE06": 0.052}}}, "the size of ²H's C_Q at an H on metal at charge 0, in MHz": {"values": 16, "how_many_of_those_are_of_a_form_that": {"relaxes to another structure in HSE06": 2, "leaves a lasting rearrangement of the film": 4}, "mean": {"r²SCAN": 0.051, "LAK": 0.053, "HSE06": 0.052}, "standard_deviation": {"r²SCAN": 0.014, "LAK": 0.015, "HSE06": 0.015}, "least": {"r²SCAN": 0.026, "LAK": 0.027, "HSE06": 0.026}, "most": {"r²SCAN": 0.074, "LAK": 0.077, "HSE06": 0.076}, "mean_by_the_atom's_neighbours,_or_for_a_hydroxyl's_H_by_its_O's": {"In2 (6 values)": {"r²SCAN": 0.064, "LAK": 0.067, "HSE06": 0.066}, "In3 (3 values)": {"r²SCAN": 0.041, "LAK": 0.043, "HSE06": 0.042}, "InZn (5 values)": {"r²SCAN": 0.046, "LAK": 0.048, "HSE06": 0.048}}}, "the size of ¹¹⁵In's C_Q at the nearest metal to an H on metal at charge +2, in MHz": {"values": 4, "how_many_of_those_are_of_a_form_that": {"leaves a lasting rearrangement of the film": 1}, "mean": {"r²SCAN": 170, "LAK": 168, "HSE06": 179}, "standard_deviation": {"r²SCAN": 74, "LAK": 73, "HSE06": 76}, "least": {"r²SCAN": 116, "LAK": 114, "HSE06": 125}, "most": {"r²SCAN": 279, "LAK": 275, "HSE06": 290}}, "the size of ¹¹⁵In's C_Q at the nearest metal to an H on metal at charge 0, in MHz": {"values": 12, "how_many_of_those_are_of_a_form_that": {"relaxes to another structure in HSE06": 1, "leaves a lasting rearrangement of the film": 3}, "mean": {"r²SCAN": 258, "LAK": 256, "HSE06": 271}, "standard_deviation": {"r²SCAN": 82, "LAK": 82, "HSE06": 86}, "least": {"r²SCAN": 138, "LAK": 136, "HSE06": 146}, "most": {"r²SCAN": 397, "LAK": 398, "HSE06": 421}, "mean_by_the_atom's_neighbours,_or_for_a_hydroxyl's_H_by_its_O's": {"4 O and 1 H (6 values)": {"r²SCAN": 268, "LAK": 265, "HSE06": 280}, "5 O and 1 H (3 values)": {"r²SCAN": 303, "LAK": 303, "HSE06": 318}}}, "the size of ¹⁷O's C_Q at a hydroxyl's O at charge +2, in MHz": {"values": 7, "how_many_of_those_are_of_a_form_that": {"leaves a lasting rearrangement of the film": 1}, "mean": {"r²SCAN": 5.24, "LAK": 5.56, "HSE06": 5.23}, "standard_deviation": {"r²SCAN": 1.12, "LAK": 1.16, "HSE06": 1.1}, "least": {"r²SCAN": 3.52, "LAK": 3.8, "HSE06": 3.56}, "most": {"r²SCAN": 6.18, "LAK": 6.57, "HSE06": 6.14}}, "the size of ¹⁷O's C_Q at the most changed O within 4 Å at charge 0, in MHz": {"values": 8, "how_many_of_those_are_of_a_form_that": {"relaxes to another structure in HSE06": 1, "leaves a lasting rearrangement of the film": 2}, "mean": {"r²SCAN": 3.06, "LAK": 2.86, "HSE06": 3.24}, "standard_deviation": {"r²SCAN": 0.99, "LAK": 0.91, "HSE06": 1.05}, "least": {"r²SCAN": 1.92, "LAK": 1.78, "HSE06": 2.06}, "most": {"r²SCAN": 4.35, "LAK": 4.09, "HSE06": 4.57}, "mean_by_the_atom's_neighbours,_or_for_a_hydroxyl's_H_by_its_O's": {"In3Zn (3 values)": {"r²SCAN": 3.79, "LAK": 3.53, "HSE06": 4.02}, "In4 (4 values)": {"r²SCAN": 2.19, "LAK": 2.09, "HSE06": 2.32}}}}